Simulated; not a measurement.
{"formula": "NiO", "space_group": "Fm-3m", "property": "an insulator's band gap by Slater's half-occupation idea, a semilocal stand-in for GW", "method": {"name": "the DFT-1/2 method, starting from the crystal as relaxed in r²SCAN+U (U = 2.4 eV on Ni)", "program": "VASP 6.6.1; Quantum ESPRESSO 7.5 for the free atoms' tabulated potentials", "run_in": "PBEsol-1/2", "in_general": "Ferreira, Marques and Teles's method (2008) adds to PBEsol the change in an atom's potential on losing half an electron, cut off to give the widest gap. It is self-consistent, without spin–orbit coupling. Against Tran and Blaha's measured gaps (2017), ours average 0.3 eV too wide for 32 semiconductors (at worst 1.0), and too narrow for five wide-gap oxides (0.5), seven wide-gap halides (1.0), and copper(I) oxide and halides (0.9). Quantum ESPRESSO's atomic code gives that change in the potential, and VASP the levels. Our own scripts trim the change, add it to the PAW data, choose the shells and radii, and find the band edges.", "caveats": ["The method is poor for magnets. In our tests the gaps of Fe₂O₃, MnO and NiO lay 0.6, 1.6 and 3.3 eV under the measured ones, Cr₂O₃'s wasn't widened, and CoO's and EuO's stayed closed. Both spins have the same correction here, but Doumont, Tran and Blaha (2019) did little better on the first five with one that depends on the spin. It can also err the other way: ferromagnetic GdN got a least direct gap of 1.9 eV, for a measured optical gap of 0.9 (Trodahl et al., 2007).", "Its base functional and its rule for d shells were kept here partly because the alternatives overshot measured gaps further, and this crystal may have been among those compared."]}, "notes": ["The method is poor for magnets. In our tests the gaps of Fe₂O₃, MnO and NiO lay 0.6, 1.6 and 3.3 eV under the measured ones, Cr₂O₃'s wasn't widened, and CoO's and EuO's stayed closed. Both spins have the same correction here, but Doumont, Tran and Blaha (2019) did little better on the first five with one that depends on the spin. It can also err the other way: ferromagnetic GdN got a least direct gap of 1.9 eV, for a measured optical gap of 0.9 (Trodahl et al., 2007)."], "caution": "Some of these results are doubtful; see the notes after them.", "values": {"band_gap_in_PBEsol-1/2_in_eV": 1.03, "excess_of_the_least_direct_gap_over_the_band_gap_in_PBEsol-1/2_in_eV": 0.12}, "structure": {"cell": {"a": 4.183}, "sites": [["Ni", "4a", 0, 0, 0], ["O", "4b", 0.5, 0.5, 0.5]], "relaxed_in": "r²SCAN+U (U = 2.4 eV on Ni)", "starting_structure": "a measured one from the Crystallography Open Database"}, "notes_on_the_results": {"notes": ["Band gap in PBEsol-1/2, by VASP, on the structure and in the magnetic order that r²SCAN+U gave: 1.03 eV, indirect. The least direct gap is 1.15 eV. That is in the zone of the magnetic cell, which is twice as large as the crystal's primitive cell and folds its bands.", "In plain PBEsol, the valence top's projection on the atoms' orbitals is 79% Ni d and 21% O p. O 2p came to hold a quarter of it once another shell had been corrected. Half an electron was taken from each of Ni 3d and O 2p.", "The radii were scanned on a coarser k-mesh, where plain PBEsol gives a gap of 0.77 eV. With Ni 3d's potential cut off at 0.70, 0.82 and 0.97 Å, the gap is 1.05, 1.05 and 1.04 eV, against 0.99 without it, so 0.76 Å was taken, at the peak of a curve through those. With O 2p's potential cut off at 0.98, 1.15 and 1.35 Å, the gap is 1.03, 1.05 and 1.01 eV, against 0.51 without it, so 1.13 Å was taken, at the peak of a curve through those.", "With the correction, the projection is 94% Ni d at the valence top, and 88% Ni d at the conduction bottom. Both edges have much Ni d in them. The correction lowers all of a shell's orbitals alike, so the method is unreliable for such a gap.", "Band gap in r²SCAN+U itself, by our DFT code in the ground state: 3.44 eV, indirect.", "Moments within atomic spheres in PBEsol-1/2: Ni 1.46 μB (r²SCAN+U has 1.66)."], "on_the_method": {"caveats": ["With the correction, the projection is 94% Ni d at the valence top, and 88% Ni d at the conduction bottom. Both edges have much Ni d in them. The correction lowers all of a shell's orbitals alike, so the method is unreliable for such a gap."]}}, "run_times": {"this_calculation": ["VASP, PBEsol-1/2 ground state and band-edge search, with the coarser runs that choose the correction (4 atoms, 256 k-points, spin-polarised): 4.7 min on 16 vCPUs (Intel Xeon)."]}}